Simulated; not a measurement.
{"formula": "AlF3", "space_group": "Cmcm", "property": "self-trapping of a carrier as a small polaron", "of": {"carrier": "electron"}, "method": {"name": "r²SCAN supercell at one k-point, searched from several distortions in PBEsol, with the carrier's self-interaction avoided by taking its energy from an orbital of the distorted, neutral cell and its forces from a run with a twentieth of it, and corrected for the cell's size", "program": "VASP 6.6.1, with our DFT code for the permittivities, and pydefect 0.10.1 for the correction", "known_error": "In 34 cases in oxides and halides, of which only three were free holes, it agreed with measurement on whether a carrier traps itself."}, "notes": ["The remaining notes are on the crystal's structure and ground state.", "A real form can lie above another if it is made at high pressure or temperature. DFT can also misrank two forms, as r²SCAN puts rutile above anatase, and hcp Co above bcc.", "The gap of a halide in r²SCAN is typically 25 to 35% too narrow, by our tests."], "caution": "Some of these results are doubtful; see the notes after them.", "structure": {"cell": {"a": 6.927, "b": 11.936, "c": 7.083}, "sites": [["Al", "4a", 0, 0, 0], ["Al", "8d", 0.25, 0.25, 0], ["F", "4c", 0, 0.0274, 0.25], ["F", "8f", 0, 0.2861, 0.0355], ["F", "8g", 0.2223, 0.7269, 0.25], ["F", "16h", 0.1841, 0.1051, 0.5313]], "relaxed_in": "r²SCAN", "starting_structure": "a measured one from the Crystallography Open Database"}, "values": {"trapping_energy_eV": null}, "ground_state": {"method": "r²SCAN", "program": "our DFT code", "energy_above_hull_meV_per_atom": 8, "magnetic_order": "none"}, "notes_on_the_results": {"notes": ["The supercell has 72 atoms, and its images lie 9.9 Å apart. In that cell, at one mean-value k-point, away from Γ, VASP relaxed three starting distortions with PBEsol, and then with r²SCAN the lowest that stayed localised. In r²SCAN, at that k-point, the undistorted cell's lowest empty orbital is 53% on F and 47% on Al, counting only what lies within spheres about the atoms, which would miss much of it if it is s-like. The electron's level is the energy of the lowest empty orbital of the distorted, neutral cell.", "The numbers below aren't settled, and the electron may not be trapped at all, since it is spread over many atoms, and bound only by the correction for the cell's size.", "The electron may trap itself, but gains only 0.06 eV over a free one at the conduction-band bottom, which is within this method's error. Its level lies 4.41 eV below that edge, and the distortion costs 4.35 eV of that.", "24% of its orbital is on one F, with 37% in all on two Al and 22% in all on two more F nearby. The first F's 2 bonds to Al, of 1.80 Å, lengthen by between 0.09 and 0.14 Å. The angle between those two bonds closes from 146° to 97°. Of the atoms that hold it, two Al close from 3.45 to 2.88 Å.", "These energies already include pydefect's correction for the cell's small size, mostly for the ions' polarisation beyond it. It lowers the electron's energy by 0.73 eV and deepens its level by 1.37 eV, but those parts depend on the supercell, and only the totals belong to the crystal. The correction uses a high-frequency permittivity of 1.8, and a static permittivity of 4.1 to 4.3 by axis.", "Hopping barrier: not settled, since at a hop's midpoint the carrier spreads too far for this cell to show whether it is still bound.", "The remaining notes are on the crystal's structure and ground state.", "The crystal lies 8 meV per atom above another structure of this formula, a measured one (COD 1000467) in space group R-3c."]}, "run_times": {"this_property": ["Our DFT code, r²SCAN single point (24 atoms, 36 k-points): 9 s on 4 vCPUs (AMD EPYC).", "Our DFT code, r²SCAN DFPT Γ-point phonons, permittivity and Born charges with their ground state (24 atoms, 36 k-points, further k-points of its own for the field's response): 34 s on 16 vCPUs (AMD EPYC).", "pydefect, finite-size charge corrections, 7 runs: 2 to 4 s each on 4 vCPUs (AMD EPYC), summing to 21 s."]}}